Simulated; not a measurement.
{"formula": "K2V8O21", "space_group": "C2/m", "property": "elastic stiffness", "method": {"name": "r²SCAN, from the stresses under small strains with the atoms relaxed, at 0 K", "program": "dft", "known_error": "In our tests of r²SCAN on semiconductors and insulators without moments, the bulk modulus was typically 6% from the measured one (167 crystals), and the shear modulus 4%, mostly too high (57)."}, "notes": ["The remaining notes are on the crystal's structure and ground state.", "The gap in r²SCAN is typically 20 to 30% too narrow, by our tests."], "caution": "Some of these results are doubtful; see the notes after them.", "structure": {"cell": {"a": 15.081, "b": 3.552, "c": 14.81, "beta": 91.24}, "sites": [["K", "4i", 0.4732, 0, 0.6881], ["V", "4i", 0.0896, 0, 0.9243], ["V", "4i", 0.1683, 0, 0.5208], ["V", "4i", 0.189, 0, 0.7289], ["V", "4i", 0.3117, 0, 0.9274], ["O", "2a", 0, 0, 0], ["O", "4i", 0.044, 0, 0.8254], ["O", "4i", 0.0943, 0, 0.442], ["O", "4i", 0.1127, 0, 0.6221], ["O", "4i", 0.1941, 0, 0.0342], ["O", "4i", 0.2132, 0, 0.8587], ["O", "4i", 0.2846, 0, 0.6865], ["O", "4i", 0.2912, 0, 0.4725], ["O", "4i", 0.3387, 0, 0.261], ["O", "4i", 0.3831, 0, 0.0492], ["O", "4i", 0.3876, 0, 0.8557]], "relaxed_in": "r²SCAN", "starting_structure": "a calculated one from the Materials Project"}, "values": {"bulk_modulus_GPa": null, "shear_modulus_GPa": null, "young_modulus_GPa": null, "poisson_ratio": null, "elastically_stable": null, "elastic_constants_GPa": null, "density_g_per_cm3": 3.44}, "ground_state": {"method": "r²SCAN", "program": "dft", "energy_above_hull_meV_per_atom": 6, "magnetic_order": "none"}, "notes_on_the_results": {"notes": ["A strain of about 1% moves atoms by up to 0.19 Å, too far for the stresses to be taken as linear in it, so there are no reliable elastic constants. The crystal is very soft along that motion, or unstable. Atoms of the site V3, counting that element's sites in the structure's order, move furthest, one of them roughly along b, under the strain ε₂ = +1%, ε₄ = −1.5% (x along a and y in the plane of a and b).", "A linear fit to the stresses all the same gives, in GPa, C₁₁ = 82.0, C₁₂ = 47.9, C₁₃ = 33.1, C₂₂ = 210, C₂₃ = 51.9, C₃₃ = 117, C₄₄ = 37.4, C₅₅ = 24.1, C₆₆ = 41.4, C₁₅ = −0.3, C₂₅ = −4.2, C₃₅ = 1.5, C₄₆ = 3.4 (atoms relaxed under strains of about 1%, x along a and y in the plane of a and b). Hill's mean of those gives a bulk modulus of 68.9 GPa and a shear modulus of 36.8 GPa. These numbers may be far off, and don't count as results."]}, "run_times": {"this_property": ["r²SCAN relaxation in a fixed cell for the elastic constants, 8 runs (31 atoms, 54 k-points): from 25 s (6 steps) to 66 s (10 steps) on 16 vCPUs (AMD EPYC), summing to 6.3 min."]}}